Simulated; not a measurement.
{"step": "Ta(HBr)(NH2)Br* → Ta(NH2)Br* + HBr*", "face": "ε-TaN(10-11)", "about": "Part of a network of reactions for the thermal atomic layer deposition of TaN on itself. The slab was cut from the crystal at rev-vdW-DF2's lattice (a = 5.210, c = 2.913 Å), and is 9.2 Å thick, with its lowest 58% of atoms held and N outermost. In rev-vdW-DF2 it had the lowest surface energy of 12 endings with the film's own formula, of 4 low-index faces that aren't polar, each in its smallest cell. In rev-vdW-DF2's tests of this slab with Cl, CO and an adatom, a finer k-mesh than the energies' moved an energy of adsorption by up to 0.02 eV (0.7%), a wider cell (where the site was the same) by 0.006 eV (0.3%), and more held layers by 0.03 eV (1.1%), where the percentages are of those energies' mean size. Vibrations are taken on a rigid slab, so by the reduced mass the stretch of a bond to one of its N, other than H's, can be a quarter or more too low. The film is taken to be this form of the crystal, though it may grow in another, or be amorphous.", "method": "Plane-wave PAW DFT in our DFT code. rev-vdW-DF2 made the structures and vibrations, from starts that learned potentials proposed, and r²SCAN+rVV10, optB88-vdW and RPBE are single points on those structures. optB88-vdW is close kin to rev-vdW-DF2, so their agreement shows little, and RPBE has no dispersion, so it binds large fragments too weakly. A star marks what is adsorbed. Each fragment is alone in its cell on a clean face, where a film that grows is crowded and rough. Energies are electronic, with no zero-point energy unless they say so. The slab is Ta48N48, with its lowest 56 atoms held, in a cell of 1.12 nm² by 27.5 Å, with a dipole correction. Its k-mesh is 2×2 shifted for structures and 3×3 shifted for energies, which are extrapolated from a Gaussian smearing of 0.2 eV. Each energy had a search for lower electronic states. rev-vdW-DF2's also tested for a magnet, and the other methods have spin only where it found one. Wavenumbers are with the slab held still, so by the reduced mass the stretch of a bond to one of its atoms is too low, by up to about half where that atom is much the lighter. Reactants and products are each at their lowest found, and apart, from runs that aren't among those timed here. Atoms count as bonded within 1.22 times the sum of their covalent radii plus 0.1 Å, and hollows of different stacking aren't told apart.", "search": "The learned potential PET-MAD began 18 scans and 40 guesses with the bonds half made, and refined the lowest, which it also tried at 24 other places. Another learned potential climbed from 32 copies of the lowest tops. DFT tried 1 of the lowest paths, and a lower one may exist. Moves between sites and conformers are taken to be faster than the step. One calculator jumped between all these structures, which is the likely cause of any warning on its trajectory's energy.", "known_errors": ["Against 15 barriers of small molecules on Ru, Rh, Ir and NiAl, derived from measurements (three are those of functionals that match molecular beams, one of them RPBE), the mean absolute error was 0.41 eV (46% of the mean size) in rev-vdW-DF2, 0.50 (55%) in r²SCAN+rVV10, 0.35 (39%) in optB88-vdW and 0.16 (18%) in RPBE. On average rev-vdW-DF2 put the 7 from the gas 0.56 eV (77%) too low, the 5 splittings on the surface 0.29 eV (31%) too low and the 3 recombinations 0.28 eV (22%) too high. In rev-vdW-DF2, 29 differences between them of over 0.2 eV (0.87 on average) were 58% off, and 86% had the right sign. So rev-vdW-DF2 missed our pass mark (0.2 eV and 25%, with differences under 50% off and 85% right in sign). RPBE met it. Trends between faces are barely tested. No measured case had a halogen, a precursor or a large ligand, or was on Mo or a silicide.", "In all 26 whole reactions that were checked against tabulated enthalpies (of metal halides, carbonyls and RuO₄), all four methods put the way from the gaseous precursor to the film too far uphill, by a mean 1.6 to 1.9 eV a molecule (47% to 57% of the mean size). Their spread doesn't show this error, and how it's shared among the steps is unknown.", "A random 162 steps were searched again on PET-MAD alone, about three times as hard and from another seed. In rev-vdW-DF2 its top was over 0.1 eV lower (about 14% of a typical barrier) in 24, and that much higher in 11. Only 10 of the lower ones were converged saddles that lead to the products, and those were at most 0.5 eV lower.", "As a test of the program alone, VASP made r²SCAN+rVV10 single points on the same structures for 1099 steps of smaller fragments without spin. Its barriers differed from our DFT code's by a mean 0.004 eV (0.6% of their mean size), and by at most 0.03."], "outcome": "The top is a saddle that was converged on DFT's forces, with a negative curvature along its mode. DFT relaxations from its two sides gave the structures before and after it. Those could stop at 0.05 eV/Å, so either may be a shelf and no true minimum.", "top_above_the_reactants_eV": {"rev-vdW-DF2": 0.09, "r²SCAN+rVV10": 0.1, "optB88-vdW": 0.08, "RPBE": -0.01, "range": "0.11 eV, of values near zero (0.02 eV without RPBE)"}, "reaction_energy_eV": {"rev-vdW-DF2": -0.45, "r²SCAN+rVV10": -0.45, "optB88-vdW": -0.45, "RPBE": -0.41, "range": "0.04 eV, 9% of their mean size (0.00 eV without RPBE)", "signs": "agree"}, "rates": {"about": "By transition-state theory, at kT/h over the highest in free energy of the top and the two sides, with no tunnelling, diffusion or count of equivalent paths. Where two fragments meet, a constant is per site, and is to be multiplied by both coverages. The adsorbate's atoms vibrate harmonically on a rigid slab, with imaginary modes and those under 50 cm⁻¹ raised to that, which understates the entropy of what is loosely bound.", "°C": [200, 300, 400], "forward": {"rev-vdW-DF2_zero_point_change_to_the_top_eV": -0.02, "rev-vdW-DF2_prefactor_over_the_top_at_300_°C_per_s": "2.9e+12", "log10_rate_constant_per_s": {"rev-vdW-DF2": [11.7, 11.8, 12.0], "r²SCAN+rVV10": [11.6, 11.7, 11.9], "optB88-vdW": [11.8, 11.9, 12.0], "RPBE": [12.8, 12.7, 12.7], "range": [1.2, 1.0, 0.8], "range_without_RPBE": [0.2, 0.2, 0.1]}}, "backward": {"rev-vdW-DF2_zero_point_change_to_the_top_eV": 0.0, "rev-vdW-DF2_prefactor_over_the_top_at_300_°C_per_s": "2.6e+12", "log10_rate_constant_per_s": {"rev-vdW-DF2": [6.7, 7.7, 8.4], "r²SCAN+rVV10": [6.5, 7.6, 8.3], "optB88-vdW": [6.8, 7.8, 8.5], "RPBE": [8.2, 8.9, 9.5], "range": [1.7, 1.3, 1.2], "range_without_RPBE": [0.3, 0.2, 0.2]}}}, "in_rev-vdW-DF2": {"apart": {"Ta(HBr)(NH2)Br*": "Ta to 2 N and 4 Ta; N to 1 Ta", "Ta(NH2)Br*": "Ta to 2 N and 4 Ta; N to 1 Ta", "HBr*": "Br to 1 Ta"}, "along_the_path": {"before": {"eV_against_the_top_on_the_structures_mesh": -0.09, "parting_Ta1–Br2_Å": 2.83, "bonded": "Ta to 2 N and 4 Ta; N to 1 Ta"}, "top": {"eV_against_the_top_on_the_structures_mesh": 0.0, "parting_Ta1–Br2_Å": 3.39, "bonded": "Ta to 2 N and 4 Ta; N to 1 Ta"}, "after": {"eV_against_the_top_on_the_structures_mesh": -0.03, "parting_Ta1–Br2_Å": 4.02, "bonded": "Ta to 2 N and 4 Ta; N to 1 Ta"}}, "at_the_top": {"bonds_to_the_slab_Å": {"Ta1–N(s)": [1.97, 2.08], "Ta1–Ta(s)": [2.78, 3.06, 3.13, 3.4], "N5–Ta(s)": [2.17]}, "own_bonds_Å": {"Br2–H3": 1.48, "Ta1–Br4": 2.55, "Ta1–N5": 2.16, "N5–H6": 1.03, "N5–H7": 1.03}, "bader_charge_e": 0.46, "bader_charges_e": {"Ta1": 1.64, "Br2": -0.24, "H3": 0.19, "Br4": -0.58, "N5": -1.3, "H6": 0.38, "H7": 0.37}, "work_function_eV": {"clean": 4.28, "with_it": 4.3}, "d_band_centre_of_the_bonded_atoms_when_clean_eV": 0.95, "largest_move_of_a_slab_atom_Å": 0.16, "wavenumbers_cm-1": "18i 26 33 37 71 88 138 151 169 219 332 357 418 491 587 688 740 1480 2018 3324 3405", "structure_Å": "Ta1 0.00 0.00 1.04; Br2 0.69 -2.75 2.90; H3 -0.15 -1.66 3.44; Br4 -1.05 0.42 3.33; N5 2.06 0.35 1.61; H6 2.43 -0.38 2.23; H7 2.33 1.26 1.99; Ta(s) -1.50 0.18 -1.29; Ta(s) 0.45 2.78 -0.87; Ta(s) 0.49 -2.45 -0.85; N(s) 0.57 0.72 -0.83; Ta(s) 2.67 0.10 -0.45; N(s) -1.06 -1.40 0.15"}}, "run_times": ["a search for a fragment's poses with the learned potential PET-MAD (103 atoms): 672 s on 16 vCPUs (AMD EPYC).", "a search for a step's saddles with the learned potential PET-MAD (103 atoms): 2,039 s on 16 vCPUs (Intel Xeon).", "rev-vdW-DF2 search for a saddle and its ends in our DFT code, with the learned potential PET-MAD choosing the steps, 2 runs (103 atoms): 382 to 2,132 s each on 16 vCPUs (AMD EPYC, Intel Xeon).", "rev-vdW-DF2 relaxation of a slab in our DFT code (96 atoms): 72 s on 16 vCPUs (AMD EPYC).", "rev-vdW-DF2 single point on a slab in our DFT code, with a search for lower electronic states, 3 runs (96 to 103 atoms): 88 to 2,758 s each on 16 vCPUs (AMD EPYC, Intel Xeon).", "r²SCAN+rVV10 single point on a slab in our DFT code, with a search for lower electronic states, 2 runs (96 to 103 atoms): 280 to 522 s each on 16 vCPUs (AMD EPYC, Intel Xeon).", "optB88-vdW single point on a slab in our DFT code, with a search for lower electronic states, 2 runs (96 to 103 atoms): 127 to 376 s each on 16 vCPUs (Intel Xeon).", "RPBE single point on a slab in our DFT code, with a search for lower electronic states, 2 runs (96 to 103 atoms): 86 to 103 s each on 16 vCPUs (AMD EPYC, Intel Xeon).", "searches for saddles and their ends with a learned potential, and not DFT (103 atoms): 62 s on one shared H100.", "rev-vdW-DF2 force constants of an adsorbate by finite differences in our DFT code, 2 runs (103 atoms): 481 to 1,286 s each on 16 vCPUs (AMD EPYC, Intel Xeon)."]}